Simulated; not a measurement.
{"step": "BH3* → BH2* + H*", "covered_by": "O*, 12 in the cell, or 10.7 a nm²", "face": "Mo(110)", "about": "Part of a network of reactions for the thermal atomic layer deposition of Mo on itself. The slab was cut from the crystal at rev-vdW-DF2's lattice (a = 3.149 Å), and is 6.7 Å thick, with its lowest 50% of atoms held. In rev-vdW-DF2's tests of this slab with Cl, CO and an adatom, a finer k-mesh than the energies' moved an energy of adsorption by up to 0.03 eV (1.5%), a wider cell (where the site was the same) by 0.02 eV (0.8%), and more held layers by 0.02 eV (0.9%), where the percentages are of those energies' mean size. ", "method": "Plane-wave PAW DFT in our DFT code. rev-vdW-DF2 made the structures and vibrations, from starts that learned potentials proposed, and r²SCAN+rVV10, optB88-vdW and RPBE are single points on those structures. optB88-vdW is close kin to rev-vdW-DF2, so their agreement shows little. RPBE has no dispersion, so it binds large fragments too weakly, to the slab and to each other. A star marks what is adsorbed. Energies are electronic, with no zero-point energy unless they say so. PET-MAD ran with D3 dispersion. The slab is Mo64, with its lowest 32 atoms held, in a cell of 1.12 nm² by 22.5 Å, with a dipole correction. Its k-mesh is 2×2 shifted for structures and 3×3 for energies, which are extrapolated from a Gaussian smearing of 0.2 eV. Each energy had a search for lower electronic states. rev-vdW-DF2's also tested for a magnet, and the other methods have spin only where it found one. In a bond or a structure the slab's atoms are marked (s) and the layer's (l), and z is from the slab's highest atom under the layer alone. Atoms count as bonded within 1.22 times the sum of their covalent radii plus 0.1 Å, and hollows of different stacking aren't told apart. Wavenumbers are with the slab held still, so by the reduced mass the stretch of a bond to one of its atoms is too low, by up to about half where that atom is much the lighter. The layer is held still too, so the stretch of a heavy atom's bond to one of its light atoms can be several times too low. The layer's copies are spectators, and whatever the equation names is added to them. Every structure has that same count, which stay whole on the slab but are arranged anew, and its energy is taken against the layer alone, as its own search arranged it, which needn't be the lowest way. What is added can squeeze the spectators into the rest of a small cell, which can cost more than on a wide face at this coverage. Only a metal atom that is added, bare or in a complex, may bond to spectators, and not if one of its ligands is their like. Any other bond to one counts as another species, and so as another step. Whether such a layer would form, or last at a process's temperature, isn't tested here. Each reactant and product is at its lowest found, in a cell of its own with the whole layer.", "the_layer_alone_in_rev-vdW-DF2": {"copies_by_their_bonds": {"O to 3 Mo": 11, "O to 4 Mo": 1}}, "search": "The learned potential PET-MAD began 18 scans and 40 guesses with the bonds half made, tried tops in 64 further arrangements of the spectators, and refined the lowest. Another search began from a low pose of BH3* that DFT had relaxed. DFT tried only the lowest few paths, and a lower one may exist. Moves between sites, of the spectators too, are taken to be faster than the step.", "known_errors": ["Against 15 barriers of small molecules on Ru, Rh, Ir and NiAl, derived from measurements (three are those of functionals that match molecular beams, one of them RPBE), the mean absolute error was 0.41 eV (46% of the mean size) in rev-vdW-DF2, 0.50 (55%) in r²SCAN+rVV10, 0.35 (39%) in optB88-vdW and 0.16 (18%) in RPBE. On average rev-vdW-DF2 put the 7 from the gas 0.56 eV (77%) too low, the 5 splittings on the surface 0.29 eV (31%) too low and the 3 recombinations 0.28 eV (22%) too high. In rev-vdW-DF2, 29 differences between them of over 0.2 eV (0.87 on average) were 58% off, and 86% had the right sign. So rev-vdW-DF2 missed our pass mark (0.2 eV and 25%, with differences under 50% off and 85% right in sign). RPBE met it. Trends between faces are barely tested. No measured case had a halogen, a precursor or a large ligand, or was on Mo or a silicide.", "That check is of clean faces. Among spectators only two values were checked, water's binding among O on Ru and CO's barrier to burning among O on Rh (with 0.44 of a layer, against the measured 0.5), and the mean absolute error was 0.18 eV (20% of the mean size) in rev-vdW-DF2, 0.33 (37%) in r²SCAN+rVV10, 0.18 (21%) in optB88-vdW and 0.27 (30%) in RPBE. These are too few for a pass.", "A lower arrangement may exist. A fragment that is no step's reactant has seldom had such a start.", "Of 161 random states and tops on covered faces, a search twice as long from another seed found one lower by over 0.1 eV for 29 (18%), by 1.12 eV at most, and only a higher one for 25. It found one for 1 of the 2 that had none.", "In 14 random cases with no spin in the narrower cells, VASP's r²SCAN+rVV10 gave the saddles' heights over their two ends within 0.008 eV of this program's on average (1.0% of their mean size), and 0.04 eV at worst."], "outcome": "The top is a saddle that was converged on DFT's forces, with a negative curvature along its mode. DFT relaxations from its two sides gave the structures before and after it. Those could stop at 0.05 eV/Å, so either may be a shelf and no true minimum.", "top_above_the_reactants_eV": {"covered": {"rev-vdW-DF2": 0.15, "r²SCAN+rVV10": 0.15, "optB88-vdW": 0.17, "RPBE": 0.16, "range": "0.02 eV, 13% of their mean size (0.02 eV without RPBE)"}, "clean": {"rev-vdW-DF2": 0.4, "r²SCAN+rVV10": 0.36, "optB88-vdW": 0.42, "RPBE": 0.35}}, "top_above_the_free_molecule_eV": {"covered": {"r²SCAN+rVV10": -2.26, "optB88-vdW": -1.82, "RPBE": -1.48, "signs": "agree"}, "clean": {"rev-vdW-DF2": -2.57, "r²SCAN+rVV10": -2.82, "optB88-vdW": -2.39, "RPBE": -2.09}}, "top_above_the_products_eV": {"covered": {"rev-vdW-DF2": 0.32, "r²SCAN+rVV10": 0.35, "optB88-vdW": 0.31, "RPBE": 0.27, "range": "0.08 eV, 26% of their mean size (0.04 eV without RPBE)"}, "clean": {"rev-vdW-DF2": 0.59, "r²SCAN+rVV10": 0.65, "optB88-vdW": 0.59, "RPBE": 0.55}}, "reaction_energy_eV": {"covered": {"rev-vdW-DF2": -0.17, "r²SCAN+rVV10": -0.2, "optB88-vdW": -0.14, "RPBE": -0.11, "range": "0.09 eV, 58% of their mean size (0.06 eV without RPBE)", "signs": "agree"}, "clean": {"rev-vdW-DF2": -0.2, "r²SCAN+rVV10": -0.29, "optB88-vdW": -0.17, "RPBE": -0.19}}, "rise_of_the_top_from_the_clean_face_eV": {"r²SCAN+rVV10": 0.56, "optB88-vdW": 0.57, "RPBE": 0.61, "signs": "agree"}, "rates": {"about": "By transition-state theory, at kT/h over the highest in free energy of the top and the two sides, with no tunnelling, diffusion or count of equivalent paths. Where two fragments meet, a constant is per site, and is to be multiplied by both coverages. The adsorbate's atoms vibrate harmonically on a rigid slab, with imaginary modes and those under 50 cm⁻¹ raised to that, which understates the entropy of what is loosely bound. They leave out the layer's own vibrations and the entropy of its arrangements.", "°C": [200, 300, 400], "forward": {"rev-vdW-DF2_zero_point_change_to_the_top_eV": -0.06, "rev-vdW-DF2_prefactor_over_the_top_at_300_°C_per_s": "9.4e+12", "log10_rate_constant_per_s": {"rev-vdW-DF2": [12.0, 12.2, 12.3], "r²SCAN+rVV10": [11.9, 12.1, 12.3], "optB88-vdW": [11.7, 12.0, 12.2], "RPBE": [11.8, 12.1, 12.2], "range": [0.3, 0.2, 0.1], "range_without_RPBE": [0.3, 0.2, 0.1]}}, "backward": {"rev-vdW-DF2_zero_point_change_to_the_top_eV": -0.01, "rev-vdW-DF2_prefactor_over_the_top_at_300_°C_per_s": "6.8e+12", "log10_rate_constant_per_s": {"rev-vdW-DF2": [9.5, 10.1, 10.5], "r²SCAN+rVV10": [9.2, 9.8, 10.3], "optB88-vdW": [9.6, 10.1, 10.6], "RPBE": [10.1, 10.6, 10.9], "range": [0.9, 0.8, 0.6], "range_without_RPBE": [0.4, 0.3, 0.3]}}, "from_the_gas": {"about": "Of an ideal gas that is trapped at every collision, and then either leaves or takes this step, on 15 sites a nm². It assumes a free way to where the path begins, which may be a ready hole in the layer, so the real chance may be orders of magnitude lower.", "collisions_per_site_and_s_at_10_Pa": [22000.0, 20000.0, 18000.0], "log10_chance_per_collision_if_the_way_in_is_free": {"rev-vdW-DF2": [0.0, 0.0, 0.0], "r²SCAN+rVV10": [0.0, 0.0, 0.0], "optB88-vdW": [0.0, 0.0, 0.0], "RPBE": [0.0, 0.0, 0.0], "range": [0.0, 0.0, 0.0], "range_without_RPBE": [0.0, 0.0, 0.0]}}}, "in_rev-vdW-DF2": {"apart": {"BH3*": "B to 4 Mo; H to 1 Mo; H to 2 Mo", "BH2*": "B to 4 Mo; H to 1 Mo", "H*": "H to 2 Mo"}, "along_the_path": {"before": {"eV_against_the_top_on_the_structures_mesh": -0.14, "parting_B1–H3_Å": 1.37, "bonded": "B to 4 Mo; H to 1 Mo; H to 2 Mo"}, "top": {"eV_against_the_top_on_the_structures_mesh": 0.0, "parting_B1–H3_Å": 1.86, "bonded": "B to 4 Mo; H to 1 Mo; H to 2 Mo"}, "after": {"eV_against_the_top_on_the_structures_mesh": -0.21, "parting_B1–H3_Å": 2.55, "bonded": "B to 4 Mo; H to 1 Mo; H to 3 Mo"}}, "at_the_top": {"bonds_to_the_slab_Å": {"B1–Mo(s)": [2.24, 2.34, 2.51, 2.78], "H2–Mo(s)": [1.91], "H3–Mo(s)": [1.88, 1.96]}, "own_bonds_Å": {"B1–H2": 1.29, "B1–H4": 1.2}, "bader_charge_e": -0.73, "bader_charges_e": {"B1": 0.58, "H2": -0.5, "H3": -0.32, "H4": -0.5}, "work_function_eV": {"the_layer_alone": 5.94, "with_it": 6.18}, "wavenumbers_cm-1": "624i 249 330 418 458 621 721 1077 1349 1373 1874 2539", "to_the_nearest_spectators_Å": ["H3–O(l) 2.64", "B1–O(l) 3.09", "B1–O(l) 3.22"], "structure_Å": "B1 0.00 0.00 1.44; H2 -0.35 -1.23 1.63; H3 1.83 0.22 1.18; H4 0.08 0.48 2.54; Mo(s) 1.91 -1.18 -0.19; Mo(s) 1.08 1.35 -0.13; Mo(s) -0.76 -1.27 -0.23; Mo(s) -1.61 1.26 -0.01; O(l) 3.13 -2.08 1.08; O(l) -3.05 0.33 1.09; O(l) -1.29 2.93 1.10"}}, "doubts": ["The barrier to getting through the layer from the gas has no estimate here, and may be what limits this step."], "run_times": ["a search for a fragment's layers with the learned potential PET-MAD (89 atoms): 1,288 s on 16 vCPUs (AMD EPYC).", "anneals by molecular dynamics, and relaxations with a learned potential, and not DFT (76 atoms): 125 s on one shared H100.", "relaxations with a learned potential, and not DFT (76 atoms): 2 s on one shared H100.", "rev-vdW-DF2 relaxation of a slab in our DFT code, 5 runs (76 atoms): 40 to 252 s each on 16 vCPUs (AMD EPYC, Intel Xeon).", "rev-vdW-DF2 single point on a slab in our DFT code, with a search for lower electronic states, 3 runs (76 to 80 atoms): 17 to 539 s each on 16 vCPUs (AMD EPYC, Intel Xeon).", "a search for a fragment's poses with the learned potential PET-MAD (68 atoms): 85 s on 16 vCPUs (AMD EPYC).", "a search for a step's saddles with the learned potential PET-MAD, 3 runs (68 to 80 atoms): 258 to 933 s each on 16 vCPUs (AMD EPYC, Intel Xeon).", "a search for a fragment's poses among spectators with the learned potential PET-MAD (80 atoms): 246 s on 16 vCPUs (AMD EPYC).", "rev-vdW-DF2 search for a saddle and its ends in our DFT code, with the learned potential PET-MAD choosing the steps, 2 runs (80 atoms): 528 to 1,798 s each on 16 vCPUs (AMD EPYC, Intel Xeon).", "r²SCAN+rVV10 single point on a slab in our DFT code, with a search for lower electronic states, 2 runs (76 to 80 atoms): 117 to 165 s each on 16 vCPUs (AMD EPYC).", "optB88-vdW single point on a slab in our DFT code, with a search for lower electronic states, 2 runs (76 to 80 atoms): 35 to 202 s each on 16 vCPUs (AMD EPYC, Intel Xeon).", "RPBE single point on a slab in our DFT code, with a search for lower electronic states, 2 runs (76 to 80 atoms): 31 to 35 s each on 16 vCPUs (AMD EPYC).", "rev-vdW-DF2 force constants of an adsorbate by finite differences in our DFT code (80 atoms): 351 s on 16 vCPUs (AMD EPYC)."]}